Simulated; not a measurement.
{"formula": "La6BiO12", "space_group": "R-3", "property": "phonon spectrum", "method": {"name": "harmonic phonons by finite displacements in r²SCAN", "program": "The DFT code for the forces and phonopy 4.13 for the interpolation, with our own scripts for the force constants and sums", "known_error": "In our tests on crystals that r²SCAN makes magnetic metals, the highest optical frequency at Γ, without any longitudinal shift, was typically 4% from the measured one and at worst 19% (12 crystals), but it gave a stable ferromagnet (hcp Co) a large imaginary mode in two programs."}, "notes": ["The force constants are from frozen waves at 4 distinct wavevectors, on a superlattice that is at least 13 Å across.", "The electrons are smeared by 0.15 eV, which weakens any anomaly that comes from the Fermi surface.", "The sums over the modes are given whether or not the crystal survives to each temperature, and leave out anharmonicity, thermal expansion, the electrons' part and the spins' part.", "The k-points can move a metal's low modes far: in our tests a denser mesh raised one by half in one metal, and made a large imaginary one real in another.", "The spectrum is that of this magnetic state, and weak moments that the real metal lacks could hide an instability.", "An instability that the Fermi surface causes between the calculated wavevectors could be missed, as could a weak one to a uniform strain.", "The Debye temperature is that of a Debye spectrum with the same mean frequency, and can lie far from the usual one, which rests on the sound waves.", "The dispersion's lines are in the reciprocal axes of the conventional cell, and run from Γ up to the wave that doubles the primitive cell. A point with * is interpolated, which is least sure for the lowest branches, and can make a real mode imaginary.", "Wavevectors q are in the reciprocal axes of the conventional cell. After ≡ comes the shortest equivalent one.", "The vibrations are calculated without spin–orbit coupling, which can shift them with such heavy atoms.", "The remaining notes are on the crystal's structure and ground state.", "r²SCAN can give a metal moments that are too large, or that the real one lacks, and can choose the wrong order."], "caution": "Some of these results are doubtful; see the notes after them.", "structure": {"cell": {"a": 10.459, "c": 9.963}, "sites": [["La", "18f", 0.0495, 0.2576, 0.652], ["Bi", "3a", 0, 0, 0], ["O", "18f", 0.0371, 0.226, 0.4027], ["O", "18f", 0.0425, 0.1933, 0.8915]], "relaxed_in": "r²SCAN", "starting_structure": "a calculated one from the Alexandria database"}, "values": {"has_imaginary_modes": false, "highest_frequency_cm-1": 565, "optical_frequencies_at_gamma_cm-1": [90, 90, 99, 109, 109, 111, 111, 112, 115, 118, 118, 133, 146, 146, 147, 152, 152, 170, 199, 199, 213, 219, 219, 239, 258, 258, 258, 270, 271, 271, 272, 272, 283, 283, 305, 316, 316, 319, 328, 333, 333, 337, 376, 383, 421, 421, 427, 427, 470, 495, 495, 499, 499, 563], "frequencies_at_zone_boundary_cm-1": {"q = (1/2, 0, 1/2)": [55, 63, 68, 75, 80, 87, 95, 97, 107, 109, 113, 118, 122, 127, 132, 134, 147, 149, 157, 158, 169, 191, 209, 215, 220, 228, 244, 249, 255, 259, 260, 262, 267, 275, 286, 291, 293, 298, 312, 312, 320, 324, 332, 338, 345, 348, 369, 408, 430, 431, 451, 455, 466, 491, 498, 519, 564], "q = (0, 1/2, 1)": [65, 69, 73, 73, 77, 86, 90, 94, 103, 109, 113, 122, 124, 131, 137, 137, 140, 143, 149, 156, 169, 189, 198, 212, 226, 235, 238, 248, 249, 255, 256, 265, 270, 271, 275, 284, 288, 294, 300, 306, 323, 332, 333, 348, 352, 363, 377, 400, 402, 416, 441, 460, 481, 491, 507, 520, 561], "q = (0, 0, 3/2) ≡ (0, 1, 1/2)": [78, 80, 80, 81, 81, 100, 100, 103, 103, 103, 105, 111, 112, 112, 133, 133, 143, 143, 145, 150, 175, 189, 192, 192, 225, 225, 236, 236, 251, 255, 263, 263, 263, 275, 275, 275, 293, 296, 296, 309, 309, 333, 333, 334, 378, 396, 396, 405, 416, 419, 419, 455, 455, 474, 523, 523, 559]}, "dispersion_cm-1": {"(ζ, 0, 0)": {"ζ = 0": [0, 0, 0, 90, 90, 99, 109, 109, 111, 111, 112, 115, 118, 118, 133, 146, 146, 147, 152, 152, 170, 199, 199, 213, 219, 219, 239, 258, 258, 258, 270, 271, 271, 272, 272, 283, 283, 305, 316, 316, 319, 328, 333, 333, 337, 376, 383, 421, 421, 427, 427, 470, 495, 495, 499, 499, 563], "ζ = 3/4*": [57, 68, 73, 76, 83, 88, 92, 99, 104, 111, 113, 116, 121, 122, 133, 140, 145, 149, 152, 155, 166, 192, 198, 202, 232, 234, 242, 244, 252, 252, 257, 266, 267, 271, 276, 281, 286, 295, 302, 307, 322, 327, 336, 344, 351, 366, 384, 396, 414, 416, 433, 464, 479, 487, 514, 515, 561], "ζ = 3/2": [65, 69, 73, 73, 77, 86, 90, 94, 103, 109, 113, 122, 124, 131, 137, 137, 140, 143, 149, 156, 169, 189, 198, 212, 226, 235, 238, 248, 249, 255, 256, 265, 270, 271, 275, 284, 288, 294, 300, 306, 323, 332, 333, 348, 352, 363, 377, 400, 402, 416, 441, 460, 481, 491, 507, 520, 561]}, "(ζ, ζ, 0)": {"ζ = 0": [0, 0, 0, 90, 90, 99, 109, 109, 111, 111, 112, 115, 118, 118, 133, 146, 146, 147, 152, 152, 170, 199, 199, 213, 219, 219, 239, 258, 258, 258, 270, 271, 271, 272, 272, 283, 283, 305, 316, 316, 319, 328, 333, 333, 337, 376, 383, 421, 421, 427, 427, 470, 495, 495, 499, 499, 563], "ζ = 1/3*": [47, 53, 77, 86, 88, 88, 91, 99, 103, 108, 113, 118, 121, 126, 133, 135, 143, 150, 154, 157, 165, 193, 200, 209, 226, 236, 240, 248, 248, 255, 259, 261, 268, 275, 281, 287, 290, 296, 303, 308, 322, 327, 332, 337, 351, 366, 384, 389, 409, 427, 441, 463, 484, 487, 507, 516, 562], "ζ = 1/2": [65, 69, 73, 73, 77, 86, 90, 94, 103, 109, 113, 122, 124, 131, 137, 137, 140, 143, 149, 156, 169, 189, 198, 212, 226, 235, 238, 248, 249, 255, 256, 265, 270, 271, 275, 284, 288, 294, 300, 306, 323, 332, 333, 348, 352, 363, 377, 400, 402, 416, 441, 460, 481, 491, 507, 520, 561]}, "(0, 0, ζ)": {"ζ = 0": [0, 0, 0, 90, 90, 99, 109, 109, 111, 111, 112, 115, 118, 118, 133, 146, 146, 147, 152, 152, 170, 199, 199, 213, 219, 219, 239, 258, 258, 258, 270, 271, 271, 272, 272, 283, 283, 305, 316, 316, 319, 328, 333, 333, 337, 376, 383, 421, 421, 427, 427, 470, 495, 495, 499, 499, 563], "ζ = 3/4*": [53, 53, 78, 78, 81, 87, 88, 88, 109, 109, 113, 121, 128, 128, 130, 142, 145, 145, 152, 152, 173, 200, 200, 202, 233, 233, 242, 242, 254, 258, 258, 270, 270, 270, 274, 280, 291, 291, 299, 314, 314, 328, 341, 341, 351, 375, 375, 391, 417, 434, 434, 451, 485, 485, 510, 510, 564], "ζ = 3/2": [78, 80, 80, 81, 81, 100, 100, 103, 103, 103, 105, 111, 112, 112, 133, 133, 143, 143, 145, 150, 175, 189, 192, 192, 225, 225, 236, 236, 251, 255, 263, 263, 263, 275, 275, 275, 293, 296, 296, 309, 309, 333, 333, 334, 378, 396, 396, 405, 416, 419, 419, 455, 455, 474, 523, 523, 559]}}, "density_of_states": {"bin_width_cm-1": 40, "percent_of_modes": [1, 5, 15, 13, 5, 7, 15, 10, 8, 5, 5, 4, 5, 1, 2]}, "mean_frequency_cm-1": 252, "mean_frequency_by_element_cm-1": {"La": 122, "Bi": 149, "O": 325}, "debye_temperature_of_the_mean_frequency_K": 483, "widest_gap_cm-1": 36, "branch_groups": [{"branches": 21, "range_cm-1": [0, 175], "kinetic_energy_percent": {"La": 80, "Bi": 12}}, {"branches": 35, "range_cm-1": [188, 523], "kinetic_energy_percent": {"O": 95}}, {"branches": 1, "range_cm-1": [559, 565], "kinetic_energy_percent": {"O": 99}}], "zero_point_energy_meV_per_atom": 46.8, "vibrational_free_energy_meV_per_atom": {"50 K": 46, "100 K": 44, "200 K": 31, "298 K": 8, "600 K": -101, "1000 K": -304}, "vibrational_entropy_J_per_K_mol_atoms": {"50 K": 2.2, "100 K": 7.5, "200 K": 17.9, "298 K": 26.0, "600 K": 42.1, "1000 K": 54.6}, "isochoric_heat_capacity_J_per_K_mol_atoms": {"50 K": 4.6, "100 K": 11.2, "200 K": 18.7, "298 K": 21.6, "600 K": 24.0, "1000 K": 24.6}, "isochoric_specific_heat_at_298_K_J_per_g_K": 0.333, "mean_on_site_force_constant_N_per_m": {"La": 143, "Bi": 381, "O": 110}, "rms_displacement_along_one_axis_at_298_K_Å": {"La": 0.077, "Bi": 0.063, "O": 0.094}, "rms_displacement_along_one_axis_at_0_K_Å": {"La": 0.034, "Bi": 0.027, "O": 0.061}, "rms_displacement_by_axis_at_298_K_Å": {"La": {"c": 0.074, "perpendicular to c": 0.079}, "Bi": {"c": 0.063, "perpendicular to c": 0.064}, "O": {"c": 0.093, "perpendicular to c": 0.094}}}, "ground_state": {"method": "r²SCAN", "program": "dft", "energy_above_hull_meV_per_atom": 36, "magnetic_order": "ferromagnetic"}, "notes_on_the_results": {"notes": ["The zone's boundary is listed only where a wave doubles the cell. The softest mode there has 64% of its kinetic energy on La, 24% on Bi and 12% on O, and moves the atoms mostly perpendicular to c. La moves furthest.", "It's calculated as a metal, without LO–TO splitting, so if the real crystal has a gap, the top of each band of modes may be too low.", "The forces are those of its calculated ferromagnetic order at 0 K.", "The remaining notes are on the crystal's structure and ground state.", "The ground state's Fermi level lies less than 0.1 eV below a gap of about 2.4 eV, with 1 hole between them for every 19 atoms. The crystal's carriers and moments are those of holes in its anions' p bands. A functional without exact exchange spreads such holes too far, and so can a hybrid on the same symmetric structure. A real crystal would probably trap them, on single anions or in bonds between two, and not be a magnetic metal."]}, "run_times": {"this_property": ["r²SCAN single point (19 atoms, 432 k-points, spin-polarised): 1.7 min on 4 vCPUs (Intel Xeon 6975P-C).", "r²SCAN single point, 72 runs (spin-polarised): from 75 s (19 atoms, 432 k-points) to 7.4 min (38 atoms, 216 k-points) on 16 vCPUs, summing to 4.3 h.", "r²SCAN single point, 19 runs (spin-polarised): from 6 s (19 atoms, 432 k-points) to 15 s (38 atoms, 216 k-points) on one H100 GPU, summing to 3.8 min.", "phonopy, phonon spectrum and thermal properties from given force constants (19 atoms): 3 s on 4 vCPUs (Intel Xeon).", "phonopy, phonon density of states from given force constants (19 atoms): 1 s on 4 vCPUs (AMD EPYC).", "phonopy, phonon dispersion from given force constants (19 atoms): 2 s on 4 vCPUs (Intel Xeon).", "Together these used 69 vCPU-hours and 3.8 min of an H100."]}}